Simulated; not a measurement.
{"formula": "YRhSi", "space_group": "Pnma", "property": "phonon spectrum", "method": {"name": "harmonic phonons by finite displacements in r²SCAN", "program": "The DFT code for the forces and phonopy 4.13 for the interpolation, with our own scripts for the force constants and sums", "known_error": "In our tests on crystals that r²SCAN makes metals without moments, the entropy at 298 K was typically 2% from the measured one and at worst 13% too low (13 crystals), the highest optical frequency at Γ, without any longitudinal shift, typically 4% and at worst 14% (14), and the zone's boundary wasn't tested."}, "notes": ["The force constants are from frozen waves at 10 distinct wavevectors, on a superlattice that is at least 14 Å across.", "The electrons are smeared by 0.15 eV, which weakens any anomaly that comes from the Fermi surface.", "The sums over the modes are given whether or not the crystal survives to each temperature, and leave out anharmonicity, thermal expansion and the electrons' part.", "The k-points can move a metal's low modes far: in our tests a denser mesh raised one by half in one metal, and made a large imaginary one real in another.", "An instability that the Fermi surface causes between the calculated wavevectors could be missed, as could a weak one to a uniform strain.", "The Debye temperature is that of a Debye spectrum with the same mean frequency, and can lie far from the usual one, which rests on the sound waves.", "The dispersion's lines are in the reciprocal axes of the conventional cell, and run from Γ up to the wave that doubles the primitive cell. A point with * is interpolated, which is least sure for the lowest branches, and can make a real mode imaginary.", "Wavevectors q are in the reciprocal axes of the conventional cell."], "values": {"has_imaginary_modes": false, "highest_frequency_cm-1": 355, "optical_frequencies_at_gamma_cm-1": [112, 116, 118, 120, 122, 123, 125, 126, 132, 137, 138, 143, 150, 153, 155, 159, 162, 163, 168, 184, 190, 248, 249, 274, 294, 303, 304, 313, 321, 322, 325, 330, 335], "frequencies_at_zone_boundary_cm-1": {"q = (0, 1/2, 0)": [58, 58, 110, 110, 112, 112, 122, 122, 122, 122, 138, 138, 144, 144, 150, 150, 157, 157, 162, 162, 166, 166, 178, 178, 252, 252, 258, 258, 307, 307, 319, 319, 333, 333, 355, 355], "q = (0, 0, 1/2)": [67, 67, 78, 78, 100, 100, 116, 116, 122, 122, 132, 132, 139, 139, 145, 145, 149, 149, 158, 158, 167, 167, 188, 188, 261, 261, 266, 266, 300, 300, 314, 314, 329, 329, 329, 329], "q = (1/2, 0, 0)": [71, 71, 75, 75, 105, 105, 118, 118, 124, 124, 127, 127, 144, 144, 148, 148, 149, 149, 161, 161, 168, 168, 177, 177, 246, 246, 285, 285, 296, 296, 319, 319, 322, 322, 326, 326], "q = (1/2, 0, 1/2)": [73, 73, 91, 91, 98, 98, 108, 108, 120, 120, 128, 128, 143, 143, 144, 144, 149, 149, 166, 166, 169, 169, 174, 174, 264, 264, 265, 265, 292, 292, 319, 319, 321, 321, 325, 325], "q = (0, 1/2, 1/2)": [83, 83, 98, 98, 106, 106, 119, 119, 131, 131, 139, 139, 141, 141, 149, 149, 158, 158, 161, 161, 170, 170, 180, 180, 249, 249, 256, 256, 306, 306, 319, 319, 334, 334, 350, 350], "q = (1/2, 1/2, 1/2)": [99, 99, 99, 99, 116, 116, 116, 116, 133, 133, 133, 133, 146, 146, 146, 146, 158, 158, 158, 158, 170, 170, 170, 170, 252, 252, 252, 252, 311, 311, 311, 311, 345, 345, 345, 345], "q = (1/2, 1/2, 0)": [100, 100, 100, 100, 119, 119, 119, 119, 131, 131, 131, 131, 147, 147, 147, 147, 155, 155, 155, 155, 174, 174, 174, 174, 254, 254, 254, 254, 313, 313, 313, 313, 345, 345, 345, 345]}, "dispersion_cm-1": {"(ζ, 0, 0)": {"ζ = 0": [0, 0, 0, 112, 116, 118, 120, 122, 123, 125, 126, 132, 137, 138, 143, 150, 153, 155, 159, 162, 163, 168, 184, 190, 248, 249, 274, 294, 303, 304, 313, 321, 322, 325, 330, 335], "ζ = 1/4*": [36, 40, 67, 100, 101, 109, 117, 123, 123, 124, 128, 132, 139, 141, 145, 148, 152, 158, 159, 159, 166, 167, 181, 186, 247, 248, 276, 292, 298, 301, 315, 322, 322, 323, 326, 332], "ζ = 1/2": [71, 71, 75, 75, 105, 105, 118, 118, 124, 124, 127, 127, 144, 144, 148, 148, 149, 149, 161, 161, 168, 168, 177, 177, 246, 246, 285, 285, 296, 296, 319, 319, 322, 322, 326, 326]}, "(0, ζ, 0)": {"ζ = 0": [0, 0, 0, 112, 116, 118, 120, 122, 123, 125, 126, 132, 137, 138, 143, 150, 153, 155, 159, 162, 163, 168, 184, 190, 248, 249, 274, 294, 303, 304, 313, 321, 322, 325, 330, 335], "ζ = 1/4*": [58, 70, 84, 100, 108, 118, 123, 123, 128, 129, 131, 134, 137, 138, 139, 146, 147, 155, 155, 157, 173, 175, 175, 179, 247, 247, 269, 278, 307, 307, 311, 323, 332, 340, 340, 341], "ζ = 1/2": [58, 58, 110, 110, 112, 112, 122, 122, 122, 122, 138, 138, 144, 144, 150, 150, 157, 157, 162, 162, 166, 166, 178, 178, 252, 252, 258, 258, 307, 307, 319, 319, 333, 333, 355, 355]}, "(0, 0, ζ)": {"ζ = 0": [0, 0, 0, 112, 116, 118, 120, 122, 123, 125, 126, 132, 137, 138, 143, 150, 153, 155, 159, 162, 163, 168, 184, 190, 248, 249, 274, 294, 303, 304, 313, 321, 322, 325, 330, 335], "ζ = 1/4*": [35, 41, 52, 100, 107, 116, 116, 117, 123, 125, 131, 132, 137, 138, 143, 150, 154, 154, 154, 159, 162, 169, 187, 189, 251, 254, 269, 285, 301, 302, 313, 317, 325, 327, 330, 333], "ζ = 1/2": [67, 67, 78, 78, 100, 100, 116, 116, 122, 122, 132, 132, 139, 139, 145, 145, 149, 149, 158, 158, 167, 167, 188, 188, 261, 261, 266, 266, 300, 300, 314, 314, 329, 329, 329, 329]}}, "density_of_states": {"bin_width_cm-1": 20, "percent_of_modes": [0, 0, 1, 3, 5, 11, 15, 18, 12, 2, 0, 0, 7, 3, 2, 9, 8, 3]}, "mean_frequency_cm-1": 189, "mean_frequency_by_element_cm-1": {"Y": 149, "Rh": 136, "Si": 283}, "debye_temperature_of_the_mean_frequency_K": 363, "widest_gap_cm-1": 56, "branch_groups": [{"branches": 24, "range_cm-1": [0, 190], "kinetic_energy_percent": {"Rh": 48, "Y": 47}}, {"branches": 12, "range_cm-1": [246, 355], "kinetic_energy_percent": {"Si": 89}}], "zero_point_energy_meV_per_atom": 35.2, "vibrational_free_energy_meV_per_atom": {"50 K": 35, "100 K": 32, "200 K": 15, "298 K": -12, "600 K": -137, "1000 K": -362}, "vibrational_entropy_J_per_K_mol_atoms": {"50 K": 2.4, "100 K": 9.4, "200 K": 22.0, "298 K": 30.8, "600 K": 47.5, "1000 K": 60.1}, "isochoric_heat_capacity_J_per_K_mol_atoms": {"50 K": 6.0, "100 K": 14.4, "200 K": 21.1, "298 K": 23.0, "600 K": 24.4, "1000 K": 24.8}, "isochoric_specific_heat_at_298_K_J_per_g_K": 0.314, "mean_on_site_force_constant_N_per_m": {"Y": 131, "Rh": 122, "Si": 139}, "rms_displacement_along_one_axis_at_298_K_Å": {"Y": 0.075, "Rh": 0.074, "Si": 0.078}, "rms_displacement_along_one_axis_at_0_K_Å": {"Y": 0.038, "Rh": 0.036, "Si": 0.049}, "rms_displacement_by_axis_at_298_K_Å": {"Y": {"a": 0.073, "b": 0.078, "c": 0.075}, "Rh": {"a": 0.073, "b": 0.07, "c": 0.078}, "Si": {"a": 0.072, "b": 0.07, "c": 0.09}}}, "structure": {"cell": {"a": 6.894, "b": 4.228, "c": 7.402}, "sites": [["Y", "4c", -0.0002, 0.25, 0.1907], ["Rh", "4c", 0.3477, 0.25, 0.9317], ["Si", "4c", 0.2026, 0.25, 0.6027]], "relaxed_in": "r²SCAN", "starting_structure": "a calculated one from the Materials Project"}, "ground_state": {"method": "r²SCAN", "program": "dft", "energy_above_hull_meV_per_atom": 0, "magnetic_order": "none"}, "notes_on_the_results": {"notes": ["The zone's boundary is listed only where a wave doubles the cell. The softest mode there has 56% of its kinetic energy on Y, 28% on Rh and 16% on Si."]}, "run_times": {"this_property": ["r²SCAN single point, 70 runs: from 14 s (12 atoms, 512 k-points) to 2.8 min (48 atoms, 128 k-points) on 16 vCPUs (AMD EPYC), summing to 97 min.", "phonopy, phonon spectrum and thermal properties from given force constants (12 atoms): 2 s on 4 vCPUs (Intel Xeon).", "phonopy, phonon density of states from given force constants (12 atoms): 2 s on 4 vCPUs (Intel Xeon).", "phonopy, phonon dispersion from given force constants (12 atoms): 2 s on 4 vCPUs (Intel Xeon).", "Together these used 26 vCPU-hours."]}}